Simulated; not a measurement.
{"material": "amorphous Sn₆₃Ga₂₇W₁₀ oxide", "nominal_atomic_percent": {"Ga": 9.11, "O": 66.27, "Sn": 21.25, "W": 3.37}, "how_its_cells_were_made": "The learned potential PET-MAD-S 1.6 cooled 6 melts of about 101 atoms (starting temperature 3400 to 3800 K) at 74 to 84 K/ps, with its pressure corrected to DFT's, to 45% of their starting temperature, and then to 300 K in a few ps. VASP, in r²SCAN+rVV10 without spin, then relaxed each glass's atoms and volume at 0 K. Springs kept the hot anions from pairing. So fast a quench leaves more disorder than a real glass has, and the composition may really crystallise or unmix.", "cells": 6, "density": {"method": "The volume that VASP's r²SCAN+rVV10 gave after the learned potential's quench.", "known_error": "It was 4% from the measured density (root mean square) in 45 oxide glasses and dense films.", "g_per_cm3": 6.3}, "thermal_conductivity": {"method": "Calculated by the harmonic theory of Allen and Feldman, in r²SCAN+rVV10 without spin, by our plane-wave PAW DFT code. That relaxed each cell's atoms again at its volume, to 0.003 eV/Å, and found its force constants by perturbation theory, at 500 eV and Γ. They were interpolated to 4×4×4 wavevectors, with the long-ranged forces of the Born charges. A mode's diffusivity sums its couplings to the others by the heat flux, and we gave that sum's delta function a Gaussian's standard deviation of 1.1 meV, which is four spacings of the lower half of the modes. The modes have Bose–Einstein statistics, and the structure is frozen at every temperature. Anharmonicity, the long free paths of sound waves, any electrons' heat and a film's interfaces are left out.", "known_error": "It usually reads low, and it failed its check on films. For about 55 bulk oxide glasses at room temperature, it gave a median 0.8 of the measured value, and 0.65 to 1.1 for eight in ten. About a quarter of those were measured as diffusivities, which we multiplied by our own heat capacities. For 19 oxide and nitride films the median was 0.8 too, but that range was 0.5 to 1.6, and it predicted the changes between one laboratory's films no better than assuming none. In–Zn and In–Ga–Zn oxides read 0.45 to 0.75, and no oxide of Hf or Zr could be checked. Other temperatures are nearly unchecked, and the cold values can be much lower still, as Si₃N₄'s was at 100 K.", "numerical_tests": "In tests on three to fourteen oxide cells each, other k-points, a higher cutoff or HSE06 moved the value at 300 K by under 2%. Twice the atoms moved Al₂O₃'s by 2%, and SiO₂'s by −1 ± 8%. VASP's force constants, with our own sum, agreed within 3% in two cells.", "at_300_k_w_per_m_k": 0.772, "its_standard_error_over_the_cells": 0.005, "by_cell_at_300_k_w_per_m_k": {"1": 0.783, "2": 0.783, "3": 0.753, "4": 0.76, "5": 0.782, "6": 0.769}, "thermal_diffusivity_at_300_k_mm2_per_s": 0.319, "by_temperature_w_per_m_k": {"100 K": 0.414, "150 K": 0.556, "200 K": 0.654, "250 K": 0.723, "300 K": 0.772, "400 K": 0.833, "500 K": 0.867, "600 K": 0.888}}, "minimum_thermal_conductivity": {"method": "Cahill and Pohl's formula, for comparison, with the speeds of sound from Voigt's averages of VASP's r²SCAN+rVV10 elastic constants. For those a learned potential proposed how the ions follow a strain.", "known_error": "For about 75 oxides and nitrides, the value at 300 K was a median 1.0 times the measured one, and 0.7 to 1.6 for eight in ten. Such cells' Young's moduli average about a fifth under the measured ones, so the speeds are probably a tenth low.", "longitudinal_and_transverse_speeds_km_per_s": [5.0, 2.68], "at_300_k_w_per_m_k": 0.95, "at_high_temperature_w_per_m_k": 1.1}, "thermodynamics": {"method": "Our harmonic sums over the same r²SCAN+rVV10 modes of our DFT code, at constant volume.", "known_error": "They weren't checked against measurements. They leave out anharmonicity, expansion, the glass transition and the configurational entropy.", "heat_capacity_j_per_g_k": {"100 K": 0.159, "150 K": 0.239, "200 K": 0.301, "250 K": 0.349, "300 K": 0.384, "400 K": 0.43, "500 K": 0.456, "600 K": 0.473}, "vibrational_entropy_at_300_k_j_per_k_and_mole_of_atoms": 19.4, "zero_point_energy_mev_per_atom": 70.6}, "vibrations": {"method": "Our sums over the same harmonic r²SCAN+rVV10 modes and Allen–Feldman diffusivities of our DFT code, with the cells pooled. A participation ratio is 1 where all atoms share a mode's energy equally.", "known_error": "They weren't checked against measurements. In four cells of various glasses, VASP's wavenumbers agreed within about 5 cm⁻¹ (root mean square). So small a cell describes the lowest band poorly, and overstates a localised mode's participation ratio.", "columns": ["per cent of the modes", "their mean diffusivity in mm²/s", "per cent of the conductivity at 300 K", "their mean participation ratio at Γ", "per cent of the infrared intensity at Γ, by the Born charges of every cell"], "by_wavenumber_per_cm": {"0 to 100": [8.5, 0.59, 20.9, 0.26, 1.0], "100 to 200": [18.9, 0.403, 30.8, 0.34, 4.8], "200 to 300": [17.6, 0.304, 20.0, 0.4, 13.1], "300 to 400": [12.7, 0.216, 9.2, 0.32, 15.9], "400 to 500": [11.7, 0.215, 7.2, 0.25, 17.2], "500 to 600": [10.5, 0.232, 6.0, 0.23, 20.1], "600 to 700": [8.6, 0.21, 3.6, 0.17, 11.8], "700 to 800": [7.2, 0.148, 1.7, 0.13, 9.0], "800 to 900": [2.9, 0.116, 0.4, 0.06, 5.5], "900 to 1000": [1.2, 0.027, 0.0, 0.03, 1.5], "1000 to 1100": [0.1, 0.007, 0.0, 0.02, 0.1]}}, "dielectric_response": {"method": "Perturbation theory in r²SCAN+rVV10 by our DFT code, on a shifted 2×2×2 mesh, with the ions' part from the harmonic modes at Γ. One soft mode can dominate that part in a cell, so these are medians over every cell.", "known_error": "These weren't themselves checked against measurements. In 356 oxide cells both constants were a median 2% above those of a method in VASP, whose static constant erred by about 25% against measured oxides. That one was 1.6 to 1.8 times too high for five of nine films with much La or Zr, and only 0.4 to 0.6 of the four highest measured constants, those of Nb₂O₅, SrTa₂O₆, LaLuO₃ and a bismuth borate.", "electronic_dielectric_constant": 4.1, "static_dielectric_constant": 13.7, "mean_born_charges_e": {"Ga": 3.17, "O": -2.04, "Sn": 4.14, "W": 5.59}}, "run_times": ["r²SCAN+rVV10 relaxation, perturbation theory with a field and Allen–Feldman sums in our DFT code, 6 runs (99 to 103 atoms): 590 to 821 s each on 16 vCPUs (AMD EPYC)."]}